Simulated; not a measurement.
{"material": "Mo₀.₅W₀.₅S₂ on HfS₂", "family": "stacked monolayers of transition-metal dichalcogenides", "design": {"first": "HfS2", "second": "Mo0.5W0.5S2"}, "what": "The band offsets of one monolayer on another. The barrier for an electron is the second sheet's conduction edge less the first's, and for a hole the first's valence edge less the second's. Where a sheet's two faces are of different elements, the one named last faces the other sheet. A polar sheet's free structure may be given either way up. No sheet's stability was tested. Structures are Cartesian, in Å.", "method": "Each free sheet is relaxed in r²SCAN+rVV10 within its structure type, after a rough relaxation in PBEsol. Its band edges against the vacuum are HSE06's, with r²SCAN's shift by spin–orbit coupling. A slightly strained common cell, relaxed in r²SCAN+rVV10, adds the dipole that joining makes. It stands for a twisted or incommensurate stack, on which the spacing and binding depend. The sheets' mixing of states and screening of each other are left out, as are excitons, and an alloy is one ordered cell. All is in VASP, without spin polarisation.", "check_against_measurements": {"summary": "Five measured barriers for electrons, all between dichalcogenides of Mo, W or Pt, were missed by 0.07 eV on average, and the difference between two that share a sheet by 0.13 eV, against 0.29 for predicting no change. Three are differences of excitons' energies that neglect their binding, so are probably too small (Baranowski 2017, Catanzaro 2023, Zhao 2024), one is converted from a valence offset (Li 2021, with Goryca 2019's gaps), and the only one from tunnelling spectra was missed by 0.26 eV (Zhang 2025). No polar sheet, no sheet of Zr, Hf or Pd, and no gap or binding energy was checked.", "properties": {"barrier for electrons": {"bar": "missed, with only five measured junctions and four independent changes, where it asks for six of each (their error in a change was 0.13 eV, against 0.29 for predicting none)", "least_change_taken_as_resolved": "0.3 eV"}}, "failed": {"barrier for holes": "an error in a change of 1.12 eV, against a bar of 0.35 and 1.07 for predicting no change, mostly through three doubtful measurements among nine"}}, "first": {"name": "HfS2", "formula": "HfS2", "structure_type": "octahedra, like CdI₂", "edges_against_the_facing_vacuum_eV": {"r2SCAN": {"valence": -6.692, "conduction": -5.065}, "HSE06": {"valence": -6.999, "conduction": -4.911}, "HSE06_with_spin_orbit_shift": {"valence": -6.925, "conduction": -4.918}}, "edges_in_this_cell's_zone": ["Γ", "M"], "gap_eV": 2.007, "least_direct_gap_eV": 2.883, "vacuum_rise_from_far_to_facing_side_eV": 0.0, "before_relaxing": {"symbols": ["S", "Hf", "S"], "cell": [[3.6465, 0.0, 0.0], [-1.82325, 3.157962, 0.0], [0.0, 0.0, 16.877623]], "positions": [[-0.0, 2.105308, 7.0], [0.0, 0.0, 8.438812], [1.82325, 1.052654, 9.877623]]}, "relaxed": {"symbols": ["S", "Hf", "S"], "cell": [[3.628752, 0.0, 0.0], [-1.814376, 3.142591, 0.0], [0.0, 0.0, 16.875097]], "positions": [[-0.0, 2.095061, 7.0], [-0.0, 0.0, 8.437548], [1.814376, 1.04753, 9.875097]]}}, "second": {"name": "Mo0.5W0.5S2", "formula": "MoWS4", "structure_type": "trigonal prisms, with the metals ordered in a 2×2 cell", "edges_against_the_facing_vacuum_eV": {"r2SCAN": {"valence": -6.015, "conduction": -4.175}, "HSE06": {"valence": -6.237, "conduction": -4.026}, "HSE06_with_spin_orbit_shift": {"valence": -6.098, "conduction": -4.047}}, "edges_in_this_cell's_zone": ["K", "K"], "gap_eV": 2.051, "least_direct_gap_eV": 2.051, "vacuum_rise_from_far_to_facing_side_eV": 0.0, "before_relaxing": {"symbols": ["S", "Mo", "S", "S", "Mo", "S", "S", "W", "S", "S", "W", "S"], "cell": [[6.3142, 0.0, 0.0], [-3.1571, 5.468258, 0.0], [0.0, 0.0, 17.153204]], "positions": [[-0.0, 1.822753, 7.0], [0.0, 0.0, 8.576602], [-0.0, 1.822753, 10.153204], [-1.57855, 4.556881, 7.0], [-1.57855, 2.734129, 8.576602], [-1.57855, 4.556881, 10.153204], [3.1571, 1.822753, 7.0], [3.1571, 0.0, 8.576602], [3.1571, 1.822753, 10.153204], [1.57855, 4.556881, 7.0], [1.57855, 2.734129, 8.576602], [1.57855, 4.556881, 10.153204]]}, "relaxed": {"symbols": ["S", "Mo", "S", "S", "Mo", "S", "S", "W", "S", "S", "W", "S"], "cell": [[6.349885, 0.000298, 0.0], [-3.174685, 5.498715, 0.0], [0.0, 0.0, 17.119215]], "positions": [[0.002468, 1.83433, 7.0], [0.004849, 0.0028, 8.559608], [0.002468, 1.83433, 10.119215], [-1.584874, 4.583688, 7.0], [-1.582493, 2.752157, 8.559608], [-1.584874, 4.583688, 10.119215], [3.172849, 1.831845, 7.001734], [-0.004997, 5.49583, 8.559608], [3.172849, 1.831845, 10.117481], [1.585507, 4.581203, 7.001734], [1.582345, 2.746472, 8.559608], [1.585507, 4.581203, 10.117481]]}}, "alignment": "type II, with electrons in HfS₂ and holes in Mo₀.₅W₀.₅S₂, 1.21 eV apart", "barriers_from_first_into_second_eV": {"electron": 0.842, "hole": -0.798}, "stack": {"principal_strains": [[-0.0145, -0.0146], [0.0153, 0.0152]], "spacing_A": 3.374, "rigid_binding_meV_per_A2": 15.86, "rise_of_second_sheet_by_the_dipole_eV": -0.029, "before_relaxing": {"symbols": ["S", "Hf", "S", "S", "Hf", "S", "S", "Hf", "S", "S", "Hf", "S", "S", "Hf", "S", "S", "Hf", "S", "S", "Hf", "S", "S", "Hf", "S", "S", "Hf", "S", "S", "Hf", "S", "S", "Hf", "S", "S", "Hf", "S", "S", "Hf", "S", "S", "Mo", "S", "S", "Mo", "S", "S", "W", "S", "S", "W", "S", "S", "Mo", "S", "S", "Mo", "S", "S", "W", "S", "S", "W", "S", "S", "Mo", "S", "S", "Mo", "S", "S", "W", "S", "S", "W", "S", "S", "Mo", "S", "S", "Mo", "S", "S", "W", "S", "S", "W", "S"], "cell": [[12.893139, 0.0, 0.0], [-6.446061, 11.165493, 0.0], [0.0, 0.0, 23.396312]], "positions": [[-1.487265, 8.875135, 7.0], [-2.97487, 10.306609, 8.437548], [-3.470852, 8.302546, 9.875097], [1.983925, 8.016251, 7.0], [0.49632, 9.447725, 8.437548], [0.000339, 7.443662, 9.875097], [5.455116, 7.157367, 7.0], [3.967511, 8.588841, 8.437548], [3.471529, 6.584778, 9.875097], [8.926306, 6.298483, 7.0], [7.438702, 7.729956, 8.437548], [6.94272, 5.725894, 9.875097], [-0.495642, 5.439599, 7.0], [-1.983247, 6.871072, 8.437548], [-2.479228, 4.86701, 9.875097], [2.975549, 4.580715, 7.0], [1.487944, 6.012188, 8.437548], [0.991962, 4.008126, 9.875097], [6.446739, 3.721831, 7.0], [4.959134, 5.153304, 8.437548], [4.463153, 3.149242, 9.875097], [9.91793, 2.862947, 7.0], [8.430325, 4.29442, 8.437548], [7.934344, 2.290358, 9.875097], [0.495981, 2.004063, 7.0], [-0.991623, 3.435536, 8.437548], [11.405534, 1.431474, 9.875097], [3.967172, 1.145179, 7.0], [2.479567, 2.576652, 8.437548], [1.983586, 0.57259, 9.875097], [7.438363, 0.286294, 7.0], [5.950758, 1.717768, 8.437548], [-0.991285, 10.879198, 9.875097], [4.463492, 10.592903, 7.0], [9.421948, 0.858884, 8.437548], [2.479906, 10.020314, 9.875097], [-4.958456, 9.734019, 7.0], [0.0, 0.0, 8.437548], [5.951097, 9.16143, 9.875097], [3.531036, 3.890435, 16.396312], [3.528616, 5.749904, 14.836704], [3.531036, 3.890435, 13.277097], [5.142551, 1.099061, 16.396312], [5.140131, 2.958531, 14.836704], [5.142551, 1.099061, 13.277097], [0.312382, 3.893109, 16.394578], [3.538619, 0.17308, 14.836704], [0.312382, 3.893109, 13.278831], [1.923897, 1.101735, 16.394578], [1.927105, 2.964454, 14.836704], [1.923897, 1.101735, 13.278831], [0.308005, 9.473181, 16.396312], [0.305586, 11.33265, 14.836704], [0.308005, 9.473181, 13.277097], [1.91952, 6.681807, 16.396312], [1.9171, 8.541278, 14.836704], [1.91952, 6.681807, 13.277097], [-2.910648, 9.475855, 16.394578], [0.315589, 5.755826, 14.836704], [-2.910648, 9.475855, 13.278831], [-1.299134, 6.684481, 16.394578], [-1.295926, 8.5472, 14.836704], [-1.299134, 6.684481, 13.278831], [9.977605, 3.890435, 16.396312], [9.975186, 5.749904, 14.836704], [9.977605, 3.890435, 13.277097], [11.58912, 1.099061, 16.396312], [11.5867, 2.958531, 14.836704], [11.58912, 1.099061, 13.277097], [6.758952, 3.893109, 16.394578], [9.985189, 0.17308, 14.836704], [6.758952, 3.893109, 13.278831], [8.370466, 1.101735, 16.394578], [8.373674, 2.964454, 14.836704], [8.370466, 1.101735, 13.278831], [6.754575, 9.473181, 16.396312], [6.752155, 11.33265, 14.836704], [6.754575, 9.473181, 13.277097], [8.36609, 6.681807, 16.396312], [8.36367, 8.541278, 14.836704], [8.36609, 6.681807, 13.277097], [3.535921, 9.475855, 16.394578], [6.762158, 5.755826, 14.836704], [3.535921, 9.475855, 13.278831], [5.147436, 6.684481, 16.394578], [5.150644, 8.5472, 14.836704], [5.147436, 6.684481, 13.278831]]}, "relaxed": {"symbols": ["S", "Hf", "S", "S", "Hf", "S", "S", "Hf", "S", "S", "Hf", "S", "S", "Hf", "S", "S", "Hf", "S", "S", "Hf", "S", "S", "Hf", "S", "S", "Hf", "S", "S", "Hf", "S", "S", "Hf", "S", "S", "Hf", "S", "S", "Hf", "S", "S", "Mo", "S", "S", "Mo", "S", "S", "W", "S", "S", "W", "S", "S", "Mo", "S", "S", "Mo", "S", "S", "W", "S", "S", "W", "S", "S", "Mo", "S", "S", "Mo", "S", "S", "W", "S", "S", "W", "S", "S", "Mo", "S", "S", "Mo", "S", "S", "W", "S", "S", "W", "S"], "cell": [[12.893139, 0.0, 0.0], [-6.446061, 11.165493, 0.0], [0.0, 0.0, 23.386441]], "positions": [[-1.487599, 8.872905, 7.000733], [-2.974984, 10.30581, 8.461305], [-3.472889, 8.300392, 9.92375], [1.982066, 8.016819, 7.000792], [0.495573, 9.447411, 8.462013], [0.001399, 7.44403, 9.926699], [5.454349, 7.156638, 7.000486], [3.96705, 8.588484, 8.461677], [3.472583, 6.584739, 9.92534], [8.925016, 6.29965, 7.000832], [7.438174, 7.72946, 8.462503], [6.940155, 5.724724, 9.926827], [-0.494069, 5.440852, 7.000763], [-1.983234, 6.870758, 8.462197], [-2.477701, 4.869082, 9.922637], [2.975564, 4.579511, 7.00078], [1.488149, 6.012758, 8.462088], [0.995978, 4.007976, 9.917851], [6.446788, 3.721964, 7.0], [4.959048, 5.153071, 8.462586], [4.467291, 3.145997, 9.923434], [9.917416, 2.863861, 7.000444], [8.429673, 4.294601, 8.462316], [7.933842, 2.295019, 9.924021], [0.496745, 2.002405, 7.000245], [-0.991918, 3.435722, 8.461077], [11.405583, 1.433682, 9.916001], [3.96779, 1.144457, 7.000358], [2.479838, 2.576173, 8.461435], [1.982662, 0.567936, 9.917279], [7.439206, 0.286265, 7.000745], [5.950677, 1.717578, 8.461976], [-0.99278, 10.877258, 9.92499], [4.463668, 10.593737, 7.000234], [9.421373, 0.858813, 8.461543], [2.477204, 10.021959, 9.922813], [-4.960744, 9.733103, 7.000288], [-0.000354, -0.000646, 8.461329], [5.945958, 9.161013, 9.921382], [3.53002, 3.890784, 16.383593], [3.527713, 5.750725, 14.838423], [3.527528, 3.893855, 13.294571], [5.141384, 1.098161, 16.383671], [5.138507, 2.958641, 14.838492], [5.141252, 1.100371, 13.293556], [0.312984, 3.894587, 16.38394], [3.540628, 0.174352, 14.840245], [0.309013, 3.893522, 13.303266], [1.926099, 1.103176, 16.381742], [1.927289, 2.967945, 14.842046], [1.925126, 1.106694, 13.304081], [0.306742, 9.472489, 16.382445], [6.750641, 0.166338, 14.838102], [0.308217, 9.473459, 13.291717], [1.917969, 6.680969, 16.383486], [1.916351, 8.540285, 14.838228], [1.917917, 6.67993, 13.292855], [-2.908937, 9.476562, 16.381944], [0.315644, 5.756709, 14.839509], [-2.908839, 9.479776, 13.296825], [-1.297764, 6.685863, 16.379243], [-1.294905, 8.548669, 14.837638], [-1.299234, 6.684674, 13.295335], [9.975467, 3.88985, 16.383834], [-2.918997, 5.748617, 14.838611], [9.975494, 3.886509, 13.29608], [11.587473, 1.097423, 16.386441], [-1.308538, 2.956931, 14.842745], [11.590622, 1.095339, 13.303384], [6.759659, 3.894116, 16.380903], [9.986209, 0.171922, 14.84094], [6.758632, 3.893843, 13.293176], [8.371574, 1.102478, 16.379779], [8.373172, 2.964485, 14.83879], [8.373194, 1.100543, 13.296807], [6.753902, 9.471997, 16.384516], [0.305514, 0.166581, 14.843323], [6.75847, 9.474887, 13.298334], [8.364804, 6.68023, 16.383195], [-4.528541, 8.540166, 14.839562], [8.366807, 6.679327, 13.291502], [3.536964, 9.475982, 16.382274], [6.763764, 5.755814, 14.837406], [3.5404, 9.475815, 13.297886], [5.149439, 6.68541, 16.378828], [5.153174, 8.548239, 14.839587], [5.151244, 6.686871, 13.293723]]}}, "run_times": ["r²SCAN+rVV10 relaxation of a free sheet in VASP, on 9×9 k-points (3 atoms): 265 s on 16 vCPUs (Intel Xeon).", "r²SCAN and HSE06 bands of a free sheet in VASP, on 18×18 k-points (3 atoms): 206 s on 16 vCPUs (Intel Xeon).", "r²SCAN bands of a free sheet with spin–orbit coupling in VASP, on 36×36 k-points (3 atoms): 525 s on 16 vCPUs (AMD EPYC).", "r²SCAN+rVV10 relaxation of a free sheet in VASP, on 5×5 k-points (12 atoms): 887 s on 16 vCPUs (AMD EPYC).", "r²SCAN and HSE06 bands of a free sheet in VASP, on 6×6 k-points (12 atoms): 373 s on 60 vCPUs (Intel Xeon).", "r²SCAN bands of a free sheet with spin–orbit coupling in VASP, on 6×6 k-points (12 atoms): 262 s on 60 vCPUs (Intel Xeon).", "r²SCAN+rVV10 search for the stack's spacing in VASP, on 2×2 k-points (87 atoms): 2,057 s on 60 vCPUs (AMD EPYC).", "r²SCAN+rVV10 relaxation of the stack in VASP, on 2×2 k-points (87 atoms): 2,772 s on 60 vCPUs (AMD EPYC).", "r²SCAN+rVV10 energy and dipole of the stack in VASP, on 2×2 k-points (87 atoms): 2,464 s on 60 vCPUs (AMD EPYC).", "r²SCAN+rVV10 energy and dipole of the stack's lower sheet in VASP, on 2×2 k-points (39 atoms): 896 s on 60 vCPUs (AMD EPYC).", "r²SCAN+rVV10 energy and dipole of the stack's upper sheet in VASP, on 2×2 k-points (48 atoms): 5,350 s on 60 vCPUs (AMD EPYC)."]}